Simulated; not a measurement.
{"formula": "La5O4(SeO3)2Cl3", "space_group": "C2/m", "property": "band gap", "method": {"name": "HSE06, without phonons or spin–orbit coupling, but for the values that name the coupling", "program": "dft", "known_error": "In our tests on crystals other than halides to which it gave 4 to 6 eV, HSE06 missed 14 measured band gaps by 0.4 eV on average, nearly always too narrow, and 28 edges of absorption by as much, either way."}, "notes": ["Coordinates of k are in the reciprocal axes of the conventional cell."], "values": {"band_gap_eV": 5.31, "gap_type": "indirect", "valence_top_at": "zone-boundary point k = (1, 0, −0.5)", "conduction_bottom_at": "Γ", "least_direct_gap_eV": 5.35, "least_direct_gap_at": "Γ", "band_gap_with_spin_orbit_eV": 5.3}, "structure": {"cell": {"a": 13.021, "b": 5.659, "c": 10.067, "beta": 92.34}, "sites": [["La", "2a", 0, 0, 0], ["La", "4i", 0.2927, 0, 0.1105], ["La", "4i", 0.388, 0, 0.7535], ["Se", "4i", 0.0807, 0, 0.6876], ["Cl", "2d", 0, 0.5, 0.5], ["Cl", "4i", 0.1735, 0, 0.3621], ["O", "4i", 0.206, 0, 0.7339], ["O", "8j", 0.0442, 0.2317, 0.7881], ["O", "8j", 0.1473, 0.2548, 0.0612]], "relaxed_in": "r²SCAN", "starting_structure": "a calculated one from the Open Quantum Materials Database"}, "ground_state": {"method": "r²SCAN", "program": "dft", "energy_above_hull_meV_per_atom": 13, "band_gap_eV": 4.23, "magnetic_order": "none"}, "notes_on_the_results": {"notes": ["The gap with spin–orbit coupling is HSE06's, less the 0.01 eV that the coupling takes from the gap in r²SCAN on this structure."]}, "run_times": {"this_property": ["HSE06 single point with band energies (20 atoms, 24 k-points, bands at 6 k-points): 51 s on 16 vCPUs (Intel Xeon).", "r²SCAN+SOC single point with band energies (20 atoms, 30 k-points, with a search for the band edges over many further k-points): 37 s on 16 vCPUs (Intel Xeon).", "Together these used 23 vCPU-minutes.", "Of these, the runs added for a study of the band edges with spin–orbit coupling (methods run: r²SCAN+SOC) used 9.9 vCPU-minutes.", "A calculation may also rest on runs that weren't added for it."]}}